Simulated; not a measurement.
{"formula": "C32H26N2", "space_group": "P-1", "property": "Bader charges", "method": {"name": "r²SCAN+rVV10, with Bader's analysis of the density", "program": "our DFT code", "known_error": "In our tests on over 100 crystals, our DFT code's and VASP's mean charges of an element differed by 0.01 e in the median, and by about 0.3 e at most, in perchlorates, where our DFT code's match a calculation with all the electrons."}, "notes": ["Sites are numbered by element in the order of the structure's list, and are given only where an element's atoms differ by 0.05 e or more.", "A Bader charge is not an oxidation state: in a salt it's usually smaller, and in an alloy it also counts how the atoms share the space.", "Our own script averages the atoms' charges, and gives any maximum of the density on a bond between two like atoms of a non-metal or metalloid to those atoms.", "The remaining notes are on the crystal's structure and ground state.", "In a crystal of molecules, the gap in r²SCAN+rVV10 was typically 35 to 45% narrower than by G₀W₀ in our tests."], "values": {"mean_charges_e": {"C": 0.0, "H": 0.06, "N": -0.81}, "charges_of_unlike_sites_e": {"C1": -0.04, "C2": -0.05, "C3": -0.05, "C4": -0.05, "C5": -0.02, "C6": -0.05, "C7": -0.04, "C8": -0.02, "C9": -0.05, "C10": -0.04, "C11": -0.04, "C12": -0.04, "C13": 0.67, "C14": -0.05, "C15": -0.03, "C16": -0.05}, "mean_basin_volumes_Å3": {"C": 11.0, "H": 6.6, "N": 13.9}}, "structure": {"cell": {"a": 8.274, "b": 9.036, "c": 8.945, "alpha": 78.37, "beta": 65.99, "gamma": 66.69}, "sites": [["C", "2i", 0.0185, 0.3931, 0.3497], ["C", "2i", 0.0429, 0.9577, 0.8437], ["C", "2i", 0.0718, 0.2322, 0.406], ["C", "2i", 0.1094, 0.9041, 0.0914], ["C", "2i", 0.1324, 0.4418, 0.2007], ["C", "2i", 0.1527, 0.8615, 0.9348], ["C", "2i", 0.2376, 0.1196, 0.3115], ["C", "2i", 0.2994, 0.3291, 0.1053], ["C", "2i", 0.3245, 0.2427, 0.7948], ["C", "2i", 0.3412, 0.1952, 0.6492], ["C", "2i", 0.3504, 0.1677, 0.1611], ["C", "2i", 0.406, 0.702, 0.5002], ["C", "2i", 0.4207, 0.3796, 0.9449], ["C", "2i", 0.4216, 0.6546, 0.3557], ["C", "2i", 0.4421, 0.3202, 0.7941], ["C", "2i", 0.4747, 0.2235, 0.5013], ["H", "2i", -0.0168, 0.1947, 0.523], ["H", "2i", 0.0755, 0.9246, 0.722], ["H", "2i", 0.1112, 0.5181, 0.5781], ["H", "2i", 0.0917, 0.5673, 0.1573], ["H", "2i", 0.195, 0.8294, 0.1626], ["H", "2i", 0.2182, 0.2214, 0.909], ["H", "2i", 0.2719, 0.7538, 0.8845], ["H", "2i", 0.2486, 0.1367, 0.6514], ["H", "2i", 0.2802, -0.0059, 0.3543], ["H", "2i", 0.3025, 0.6782, 0.615], ["H", "2i", 0.3325, 0.5934, 0.3555], ["H", "2i", 0.4809, 0.0802, 0.0883], ["H", "2i", 0.4851, 0.188, 0.388], ["N", "2i", 0.49, 0.524, 0.0725]], "relaxed_in": "r²SCAN+rVV10", "starting_structure": "a measured one from the Crystallography Open Database"}, "ground_state": {"method": "r²SCAN+rVV10", "program": "our DFT code", "energy_above_hull_meV_per_atom": 190, "magnetic_order": "none"}, "notes_on_the_results": {"notes": ["The remaining notes are on the crystal's structure and ground state.", "Its volume ends 7% smaller than in the measured structure from which it began. The calculation leaves out thermal and zero-point expansion."]}, "run_times": {"this_property": ["Our DFT code, r²SCAN+rVV10 single point with Bader charges (60 atoms, 80 k-points): 35 s on 16 vCPUs (AMD EPYC)."]}}